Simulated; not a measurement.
{"fragment": "Ru", "formula": "Ru", "face": "RuAl(110)", "about": "Part of a network of reactions for the thermal atomic layer deposition of RuAl on itself. The slab was cut from the crystal at rev-vdW-DF2's lattice (a = 2.993 Å), and is 6.3 Å thick, with its lowest 50% of atoms held and Al and Ru outermost. In rev-vdW-DF2 its surface energy is 42% above that of the lowest face that was tried, (100), at chemical potentials midway between those of the film's equilibria with its two neighbouring solids. In rev-vdW-DF2's tests of this slab with Cl, CO and an adatom, a finer k-mesh than the energies' moved an energy of adsorption by up to 0.007 eV (0.4%), a wider cell (where the site was the same) by 0.01 eV (0.6%), and more held layers by 0.05 eV (2.7%), where the percentages are of those energies' mean size. The clean slab has no moment in rev-vdW-DF2, but r²SCAN+rVV10 has a magnetic state that is 1 meV an atom lower, which isn't used.", "method": "Plane-wave PAW DFT. rev-vdW-DF2 made the structures and vibrations, from starts that learned potentials proposed, and r²SCAN+rVV10, optB88-vdW and RPBE are single points on those structures. optB88-vdW is close kin to rev-vdW-DF2, so their agreement shows little, and RPBE has no dispersion, so it binds large fragments too weakly. A star marks what is adsorbed. Each fragment is alone in its cell on a clean face, where a film that grows is crowded and rough. Energies are electronic, with no zero-point energy unless they say so. The slab is Al32Ru32, with its lowest 32 atoms held, in a cell of 1.01 nm² by 20 Å, with a dipole correction. Its k-mesh is 2×2 shifted for structures and 3×3 for energies, which are extrapolated from a Gaussian smearing of 0.2 eV. Each energy had a search for lower electronic states. rev-vdW-DF2's also tested for a magnet, and the other methods have spin only where it found one. Free molecules and solids were relaxed in rev-vdW-DF2 too, in cells and meshes of their own, and each method has one cutoff for them and the slab. Atoms count as bonded within 1.22 times the sum of their covalent radii plus 0.1 Å, and hollows of different stacking aren't told apart. Wavenumbers are with the slab held still, so by the reduced mass the stretch of a bond to one of its atoms is too low, by up to about half where that atom is much the lighter.", "search": "The learned potential PET-MAD relaxed 32 starts, which were made by docking it at random sites. Another learned potential relaxed 48 more starts. DFT relaxed 3 of the proposed structures.", "known_errors": ["Against 9 binding energies of H, O and small molecules on Ru, Rh and Ir, derived from measurements, the mean absolute error was 0.33 eV (29% of the mean size) in rev-vdW-DF2, 0.49 (43%) in r²SCAN+rVV10, 0.33 (29%) in optB88-vdW and 0.29 (25%) in RPBE. In rev-vdW-DF2, all of them were too strong. RPBE's error is mostly that of NH₃ and two alkanes, which it binds too weakly or not at all. In rev-vdW-DF2, 7 differences between them of over 0.2 eV (0.61 on average) were 25% off, and 100% had the right sign. So rev-vdW-DF2 missed our pass mark (0.2 eV and 25%, with differences under 50% off and 85% right in sign). Trends between faces are barely tested. No measured case had a halogen, a precursor or a large ligand, or was on Mo or a compound.", "A random 75 early fragments were searched again, about three times as hard and from another seed. In rev-vdW-DF2 that found a state over 0.1 eV lower (3% of a mean formation energy) in 6 of them, by at most 0.8 eV. The larger ones among them had had about 50 to 65 starts on PET-MAD, where later ones have 112."], "formation_energy_eV": {"reaction": "Ru(solid) → Ru*", "rev-vdW-DF2": 1.53, "r²SCAN+rVV10": 1.58, "optB88-vdW": 1.46, "RPBE": 1.42, "range": "0.16 eV, 11% of their mean size (0.12 eV without RPBE)", "signs": "agree"}, "in_rev-vdW-DF2": {"bonded": "Ru to 2 Al and 2 Ru", "bonds_to_the_slab_Å": {"Ru1–Ru(s)": [2.33, 2.33], "Ru1–Al(s)": [2.6, 2.6]}, "bader_charge_e": -0.73, "work_function_eV": {"clean": 4.91, "with_it": 4.67}, "d_band_centre_of_the_bonded_atoms_when_clean_eV": -0.83, "largest_move_of_a_slab_atom_Å": 0.17, "wavenumbers_cm-1": "85 145 206", "poses_and_their_eV_above_it_on_the_structures_mesh": [["Ru to 2 Al and 2 Ru", 0.0], ["Ru to 2 Al and 2 Ru", 0.44]], "structure_Å": "Ru1 0.00 0.00 1.56; Al(s) -1.77 1.25 0.11; Al(s) 1.77 -1.25 0.11; Ru(s) -0.96 -1.36 -0.07; Ru(s) 0.96 1.36 -0.07"}, "run_times": ["a search for a fragment's poses with the learned potential PET-MAD (65 atoms): 37 s on 16 vCPUs (AMD EPYC).", "relaxations with a learned potential, and not DFT (65 atoms): 4 s on one shared H100.", "rev-vdW-DF2 relaxation of a slab, 4 runs (64 to 65 atoms): 22 to 61 s each on 16 vCPUs (AMD EPYC, Intel Xeon).", "rev-vdW-DF2 single point on a slab, with a search for lower electronic states, 3 runs (64 to 65 atoms): 14 to 171 s each on 16 vCPUs (AMD EPYC).", "r²SCAN+rVV10 single point on a slab, with a search for lower electronic states, 2 runs (64 to 65 atoms): 98 to 145 s each on 16 vCPUs (AMD EPYC, Intel Xeon).", "optB88-vdW single point on a slab, with a search for lower electronic states, 2 runs (64 to 65 atoms): 34 to 49 s each on 16 vCPUs (AMD EPYC, Intel Xeon).", "RPBE single point on a slab, with a search for lower electronic states, 2 runs (64 to 65 atoms): 24 to 48 s each on 16 vCPUs (AMD EPYC, Intel Xeon).", "rev-vdW-DF2 force constants of an adsorbate by finite differences in the DFT code (65 atoms): 68 s on 16 vCPUs (AMD EPYC)."]}